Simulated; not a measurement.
{"formula": "Ba2NbWN5", "space_group": "Cmc2_1", "property": "band gap under pressure", "method": {"name": "r²SCAN, from cells of slightly less and more volume with the shape and atoms relaxed, at 0 K", "program": "dft", "known_error": "In our tests of r²SCAN on nine mostly stiff crystals without moments, the gap's dE/d ln V was on average 1.0 eV from the measured one and its dE/dP 7 meV per GPa, though a soft crystal's error per GPa can be many times that."}, "notes": ["The slopes leave out spin–orbit coupling, which can change them.", "The remaining notes are on the crystal's structure and ground state.", "The gap in r²SCAN is typically 20 to 30% too narrow, by our tests."], "caution": "Some of these results are doubtful; see the notes after them.", "structure": {"cell": {"a": 3.374, "b": 15.657, "c": 11.48}, "sites": [["Ba", "4a", 0, 0.1148, 0], ["Ba", "4a", 0, 0.1362, 0.3577], ["Nb", "4a", 0, 0.2155, 0.6429], ["W", "4a", 0, 0.4423, 0.2332], ["N", "4a", 0, 0.0366, 0.6557], ["N", "4a", 0, 0.2919, 0.0411], ["N", "4a", 0, 0.328, 0.2787], ["N", "4a", 0, 0.329, 0.6733], ["N", "4a", 0, 0.498, 0.3684]], "relaxed_in": "r²SCAN", "starting_structure": "a calculated one from the Alexandria database"}, "values": {"gap_slope_with_pressure_meV_per_GPa": 9.1, "gap_slope_with_log_volume_eV": -0.8, "least_direct_gap_slope_with_log_volume_eV": 0.46, "hydrostatic_bulk_modulus_GPa": 88.1}, "ground_state": {"method": "r²SCAN", "program": "dft", "energy_above_hull_meV_per_atom": 32, "band_gap_eV": 2.16, "band_gap_with_spin_orbit_eV": 2.1, "magnetic_order": "none"}, "notes_on_the_results": {"notes": ["With 2% less and more volume (steps of 0.02 in ln V), and the shape and atoms relaxed, the pressure changes by +1.84 and −1.68 GPa, which is a bulk modulus of 88.1 GPa. Each 1% of volume changes a by 0.21%, b by 0.33% and c by 0.45%.", "The r²SCAN gap changes by +16 meV when squeezed and by −16 meV when stretched, so dE/d ln V is −0.80 eV and dE/dP is 9.1 meV per GPa.", "The least direct gap changes by −10 meV when squeezed and by +8 meV when stretched, so its dE/d ln V is 0.46 eV and its dE/dP is −5.2 meV per GPa.", "A slope of under 1 eV in the volume is within the method's error, so even its sign is unsure."]}, "run_times": {"this_property": ["r²SCAN relaxation in a fixed cell, 6 runs (18 atoms, 144 k-points): from 27 s (6 steps) to 37 s (7 steps) on 16 vCPUs (AMD EPYC), summing to 3.1 min.", "r²SCAN single point with band energies, 2 runs (18 atoms, 40 k-points, bands at 32 k-points): 29 to 30 s each on 4 vCPUs (AMD EPYC).", "r²SCAN single point with band energies (18 atoms, 40 k-points, bands at 57 k-points): 15 s on 16 vCPUs (AMD EPYC).", "Together these used 58 vCPU-minutes."]}}